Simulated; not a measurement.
{"formula": "C2H3N5O2", "space_group": "P2_1/c", "property": "refractive index and optical absorption", "method": {"name": "r²SCAN+rVV10 by independent particles, moved to HSE06's gap, without excitons, local fields, phonons or spin–orbit coupling", "program": "dft", "known_error": "In our tests on three crystals of molecules or rare-gas atoms the refractive index was 6 to 9% too high, partly because their relaxed cells are denser than the measured ones."}, "notes": ["Local fields, which are strong in a molecule or a molecular ion, would lower the index most along its bonds, and can halve the birefringence, though they hardly changed a carbonate's.", "The onsets rest on HSE06's gap, which is too narrow in such crystals, and leave out excitons, which lower a real edge and so take back much of that error, or reverse it. In our two tests, that gap lay 0.3 and 0.4 eV above the measured edge of absorption.", "Coordinates of k are in the reciprocal axes of the conventional cell.", "The remaining notes are on the crystal's structure and ground state.", "In a crystal of molecules, the gap in r²SCAN+rVV10 was typically 35 to 45% narrower than by G₀W₀ in our tests."], "values": {"refractive_index_at_long_wavelengths": 1.73, "electronic_permittivity": 2.98, "refractive_index_at_589_nm": 1.76, "refractive_index_at_589_nm_by_polarisation": {"along a": 1.61, "along b": 1.79, "perpendicular to the ab plane": 1.89}, "birefringence_at_long_wavelengths": 0.25, "birefringence_at_589_nm": 0.278, "abbe_number": 27, "onset_of_direct_absorption_at_1_per_μm_eV": 4.85, "onset_above_band_gap_eV": 0.03, "onset_of_direct_absorption_at_10_per_μm_eV": 4.89, "direct_absorption_at_589_nm_per_μm": 0, "efficiency_of_an_ideal_solar_cell_0.5_μm_thick_by_direct_absorption_percent": 0.0}, "structure": {"cell": {"a": 6.128, "b": 4.894, "c": 15.947, "beta": 95.38}, "sites": [["C", "4e", 0.2097, 0.206, 0.4621], ["C", "4e", 0.2557, -0.0297, 0.2614], ["H", "4e", 0.0352, 0.2546, 0.9626], ["H", "4e", 0.2999, 0.1018, 0.9653], ["H", "4e", 0.2693, 0.0734, 0.5137], ["O", "4e", 0.1122, 0.1669, 0.1394], ["O", "4e", 0.3083, 0.7007, 0.6322], ["N", "4e", 0.1741, 0.1571, 0.3095], ["N", "4e", 0.2231, -0.0202, 0.1711], ["N", "4e", 0.2467, 0.0672, 0.3844], ["N", "4e", 0.365, 0.6607, 0.8831], ["N", "4e", 0.3716, 0.7244, 0.8038]], "relaxed_in": "r²SCAN+rVV10", "starting_structure": "a measured one from the Crystallography Open Database"}, "ground_state": {"method": "r²SCAN+rVV10", "program": "dft", "energy_above_hull_meV_per_atom": 583, "magnetic_order": "none"}, "notes_on_the_results": {"notes": ["Every transition is moved up by 1.19 eV, which makes the least direct gap 4.85 eV, as in HSE06. The band gap in HSE06 is 4.82 eV, and without phonons nothing is absorbed between the two.", "The transition across r²SCAN+rVV10's least direct gap, at the zone-boundary point k = (0.5, 0.5, 0), is weak: its Kane energy 2|p|²/m is 0.31 eV, as a mean over polarisations. Several states lie at each end, and the Kane energy is summed over those at one end. The first transition at that point whose mean Kane energy is 1 eV or more lies 0.49 eV higher. But absorption is strong just above that gap, so the transition across the least direct gap doesn't describe the edge.", "The polarisations' onsets lie close together: their spread, from where one reaches 1 per μm to where all do, is 0.07 eV.", "Up to 12 eV, the mean ε₂, smoothed by 0.1 eV, has 5 peaks, of which the lowest in energy and the most prominent are 2.6 at 5.1 eV, 4.1 at 5.7 eV, 2.4 at 6.8 eV and 2.4 at 7.8 eV.", "The remaining notes are on the crystal's structure and ground state.", "Its volume ends 7% smaller than in the measured structure from which it began. The calculation leaves out thermal and zero-point expansion.", "Another structure of this formula, a measured one (COD 4037665) in space group Iba2, made of separate C₂H₃O₂N₅ molecules whose atoms are bonded differently, lies 28 meV per atom below the crystal."]}, "run_times": {"this_property": ["HSE06 single point with band energies (48 atoms, 12 k-points, bands at 9 k-points): 38 s on 16 vCPUs (Intel Xeon).", "r²SCAN+rVV10 single point with independent-particle optics (48 atoms, 40 k-points, 20-point k-mesh for the optics, 212 bands, k·p interpolation between the k-points): 39 s on 16 vCPUs (Intel Xeon).", "r²SCAN+rVV10 single point with independent-particle optics (48 atoms, 40 k-points, 1 k-point for the optics, 73 empty bands): 30 s on 16 vCPUs (Intel Xeon).", "Together these used 29 vCPU-minutes."]}}